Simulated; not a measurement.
{"formula": "YbMg2RuH8", "space_group": "P-3m1", "property": "electric field gradients and quadrupole couplings", "method": {"name": "r²SCAN", "program": "dft", "known_error": "In our tests on 74 crystals, 83 quadrupole couplings of various elements lay typically 10% from the measured ones, and within 25% four times in five, though small ones can be far off."}, "notes": ["The gradients are for atoms at rest. Vzz is the tensor's principal value of largest size. A coupling is the size of eQVzz/h, for the isotope's tabulated quadrupole moment Q (Stone, IAEA, INDC(NDS)-0833, 2021). A site's number counts its element's sites in the structure's order.", "Spin–orbit coupling is left out, which can move the gradients at and beside Yb. In our tests it moved some heavy elements' by next to nothing, and Bi's in Bi₂Se₃ by over half.", "Our tests had no ²H.", "The remaining notes are on the crystal's structure and ground state.", "r²SCAN binds trivalent Yb too weakly, by about 0.6 eV for each Yb atom beyond its usual error, and divalent YbCl₂ by 0.4, in our tests against measurement.", "r²SCAN puts ytterbium's filled 4f states too high, so the real gap may be much wider than r²SCAN's."], "values": {"sites": {"Yb": {"Vzz_1e21_V_per_m2": null}, "Mg": {"Vzz_1e21_V_per_m2": -0.46, "asymmetry": 0.0, "Vzz_axis": "along c (towards a neighbouring H)", "isotope": "25Mg", "quadrupole_coupling_size_MHz": 2.2, "highest_NQR_line_MHz": 0.66}, "Ru": {"Vzz_1e21_V_per_m2": 0.93, "asymmetry": 0.0, "isotope": "101Ru", "quadrupole_coupling_size_MHz": 10.3, "highest_NQR_line_MHz": 3.09}, "H1": {"Vzz_1e21_V_per_m2": 0.28, "asymmetry": 0.0, "isotope": "2H", "quadrupole_coupling_size_MHz": 0.02, "highest_NQR_line_MHz": 0.015}, "H2": {"Vzz_1e21_V_per_m2": 0.9, "asymmetry": 0.03, "isotope": "2H", "quadrupole_coupling_size_MHz": 0.062, "highest_NQR_line_MHz": 0.047}}}, "structure": {"cell": {"a": 4.554, "c": 6.235}, "sites": [["Yb", "1a", 0, 0, 0], ["Mg", "2d", "1/3", "2/3", 0.3617], ["Ru", "1b", 0, 0, 0.5], ["H", "2d", "1/3", "2/3", 0.0576], ["H", "6i", 0.168, 0.832, 0.6655]], "relaxed_in": "r²SCAN", "starting_structure": "a calculated one from the Alexandria database"}, "ground_state": {"method": "r²SCAN", "program": "dft", "energy_above_hull_meV_per_atom": 25, "magnetic_order": "none"}, "notes_on_the_results": {"notes": ["In 10²¹ V/m², Vzz comes out as −19.1 (asymmetry 0.00) at Yb. That isn't given as a value, since the f shell may be partly filled, and this calculation can't be relied on for which of its orbitals are filled.", "The remaining notes are on the crystal's structure and ground state.", "Spin–orbit coupling takes the ground state's density of states at the Fermi level from 0.00 to 1.75 per eV per atom."]}, "run_times": {"this_property": ["r²SCAN single point with electric field gradients (12 atoms, 1,920 k-points): 34 s on 16 vCPUs (Intel Xeon).", "r²SCAN single point with electric field gradients (12 atoms, 972 k-points): 21 s on 4 vCPUs (AMD EPYC).", "Together these used 10 vCPU-minutes."]}}